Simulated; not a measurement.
{"formula": "Nb2RuTe4", "space_group": "C2/m", "property": "relaxed structure and formation energy", "method": {"name": "r²SCAN", "program": "dft", "known_error": "On compounds other than oxides and halides in our tests, it missed measured formation enthalpies by 0.06 eV per atom and volumes by 1.6% on average. Its competing phases and elements may have used any of our builds. Put on one zero, their energies agreed within 0.13 meV per atom in nine of ten, but about one magnetic run in fifty ended in another state."}, "notes": ["A learned potential took the relaxation's first steps, and DFT finished it. No distortion of lower symmetry was looked for, except any that an order of spins or orbitals brings, so the crystal may be unstable against one.", "The values with spin–orbit coupling rest on a further run, with no atom moved. All the others leave it out.", "The hull is built from a list of measured and predicted phases of these elements, in the same method. Most of those were relaxed by a learned potential and then loosely by DFT, which in a few left the potential's cell as it was.", "In our tests the cohesive energies of 22 transition metals missed by 0.4 eV per atom on average, and a compound carries its elements' errors in proportion.", "The states at the Fermi level are averaged over about 0.1 eV.", "A label such as Te1 counts that element's sites, in the structure's order.", "The formation energy is relative to hcp Ru, bcc Nb and trigonal Te.", "Our list of phases has no other structure of this formula, so none was compared."], "values": {"formation_energy_eV_per_atom": -0.397, "energy_above_hull_meV_per_atom": 95, "cohesive_energy_eV_per_atom": 4.43, "band_gap_eV": 0.0, "states_at_fermi_level_per_eV_per_atom": 0.38, "unenhanced_sommerfeld_coefficient_mJ_per_K2_per_mol_of_atoms": 0.9, "density_g_per_cm3": 8.18, "volume_Å3_per_atom": 23.13, "magnetic_order": "none", "formation_energy_with_spin_orbit_eV_per_atom": -0.389, "band_gap_with_spin_orbit_eV": 0.0, "states_at_fermi_level_with_spin_orbit_per_eV_per_atom": 0.39, "dimensions_of_bonding": 3, "is_polar": false, "nearest_neighbours_Å": {"Ru–Te": 2.65, "Nb–Te": 2.73}, "neighbours": {"Ru": "6 Te (2 at 2.65 and 4 at 2.73 Å) and 2 Nb at 3.33 Å [RuTe₆ octahedron]", "Nb": "6 Te at 2.73 to 3.04 Å, 2 Nb at 3.09 Å and 1 Ru at 3.33 Å [NbTe₆ octahedron, uneven bonds, angles 76 to 111°]", "Te1": "1 Ru at 2.65 Å, 3 Nb (1 at 2.73 and 2 at 2.74 Å) and 1 Te at 3.15 Å", "Te2": "2 Ru at 2.73 Å and 3 Nb (2 at 2.93 and 1 at 3.04 Å)"}, "shortest_distances_of_other_pairs_Å": {"Ru–Ru": 3.78}, "lowest_mixture_of_other_formulas": [{"formula": "Nb3Te4", "space_group": "P6_3/m", "share_of_atoms": 0.619, "formation_energy_eV_per_atom": -0.559, "structure_is_from": "the Materials Project"}, {"formula": "RuTe2", "space_group": "Pnnm", "share_of_atoms": 0.327, "formation_energy_eV_per_atom": -0.398, "structure_is_from": "the Materials Project"}, {"formula": "Nb3Ru5", "space_group": "Pbam", "share_of_atoms": 0.054, "formation_energy_eV_per_atom": -0.292, "structure_is_from": "our own calculations"}], "energy_above_that_mixture_meV_per_atom": 95}, "structure": {"cell": {"a": 14.182, "b": 3.781, "c": 6.734, "beta": 116.23}, "sites": [["Ru", "2a", 0, 0, 0], ["Nb", "4i", 0.2575, 0, 0.3257], ["Te", "4i", 0.0951, 0, 0.439], ["Te", "4i", 0.3665, 0, 0.0249]], "relaxed_in": "r²SCAN", "before_relaxation": {"source": "a calculated one from the Alexandria database", "space_group": "C2/m", "cell": {"a": 14.201, "b": 3.755, "c": 6.766, "beta": 116.05}, "sites": [["Ru", "2a", 0, 0, 0], ["Nb", "4i", 0.2571, 0, 0.3227], ["Te", "4i", 0.0943, 0, 0.4378], ["Te", "4i", 0.3653, 0, 0.0271]]}}, "notes_on_the_results": {"notes": ["Through its 6 Te, Ru shares faces with 2 Nb, edges with 2 Ru, and corners with 12 Nb. Through its 6 Te, Nb shares a face with 1 Ru, edges with 6 Nb, and corners with 6 Ru.", "No lower state came from starting with parallel or opposed spins."]}, "run_times": {"relaxation_and_ground_state": ["The learned potential PET-MAD, first guess at the structure, which DFT may not use (7 atoms): 11 s on 4 vCPUs (AMD EPYC).", "r²SCAN single point, 7 runs (7 atoms): from 7 s (240 k-points, light settings) to 23 s (192 k-points, spin-polarised, light settings) on 4 vCPUs, summing to 92 s.", "r²SCAN single point, 5 runs: from 10 s (7 atoms, 648 k-points) to 22 s (14 atoms, 96 k-points, spin-polarised, light settings) on 16 vCPUs (AMD EPYC), summing to 74 s.", "r²SCAN relaxation (7 atoms, 240 k-points, 7 steps): 16 s on 16 vCPUs (AMD EPYC).", "r²SCAN single point with band energies (7 atoms, 288 k-points, bands at 372 k-points): 10 s on 16 vCPUs (AMD EPYC).", "r²SCAN single point with density of states (7 atoms, 135 k-points, 1,080-point k-mesh for the density of states): 8 s on 16 vCPUs (AMD EPYC).", "r²SCAN+SOC single point with density of states (7 atoms, 135 k-points, 1,080-point k-mesh for the density of states): 28 s on 16 vCPUs (AMD EPYC).", "Together these used 43 vCPU-minutes."]}}